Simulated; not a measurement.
{"formula": "CsLiIn2Cl8", "space_group": "R-3", "property": "band gap", "method": {"name": "HSE06, without phonons or spin–orbit coupling, but for the values that name the coupling", "program": "dft"}, "values": {"band_gap_eV": 5.0, "gap_type": "direct", "valence_top_at": "Γ", "conduction_bottom_at": "Γ", "least_direct_gap_eV": 5.0, "band_gap_with_spin_orbit_eV": 4.96}, "structure": {"cell": {"a": 6.467, "c": 27.171}, "sites": [["Cs", "3a", 0, 0, 0], ["Li", "3b", 0, 0, 0.5], ["In", "6c", 0, 0, 0.2424], ["Cl", "6c", 0, 0, 0.3302], ["Cl", "18f", -0.0039, 0.3537, 0.2202]], "relaxed_in": "r²SCAN+rVV10", "starting_structure": "a calculated one from the Alexandria database"}, "ground_state": {"method": "r²SCAN+rVV10", "program": "dft", "energy_above_hull_meV_per_atom": 50, "band_gap_eV": 4.12, "magnetic_order": "none"}, "notes_on_the_results": {"notes": ["The gap with spin–orbit coupling is HSE06's, less the 0.04 eV that the coupling takes from the gap in r²SCAN on this structure."], "on_the_method": {"known_error": "In our tests on ten ionic halides to which it gave 4 to 6 eV, HSE06 was 1.1 to 2.6 eV narrower than the measured band gap."}}, "run_times": {"this_property": ["HSE06 single point with band energies (12 atoms, 25 k-points, bands at 4 k-points): 20 s on 16 vCPUs (Intel Xeon).", "r²SCAN single point, 2 runs (12 atoms): 7 s (32 k-points) and 15 s (196 k-points) on 4 vCPUs (Intel Xeon).", "r²SCAN single point with band energies, 2 runs (12 atoms, 32 k-points): 6 s (bands at 3 k-points) and 17 s (bands at 50 k-points) on 4 vCPUs (Intel Xeon).", "r²SCAN+SOC single point with band energies (12 atoms, 32 k-points, with a search for the band edges over many further k-points): 9 s on 16 vCPUs (Intel Xeon).", "Together these used 11 vCPU-minutes.", "Of these, the runs added for a study of the band edges with spin–orbit coupling (methods run: r²SCAN, r²SCAN+SOC) used 5.4 vCPU-minutes.", "A calculation may also rest on runs that weren't added for it."]}}